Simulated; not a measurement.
{"formula": "FeNiSi", "space_group": "Pnma", "property": "electric field gradients and quadrupole couplings", "method": {"name": "r²SCAN", "program": "our DFT code", "known_error": "In our tests on 74 crystals, none a known magnet or with a U, 83 quadrupole couplings lay typically 10% from the measured ones, but small ones can be far off, and in four salts with nearly degenerate d orbitals Fe's Mössbauer splittings were mostly 1.6 to 3 times too large."}, "notes": ["The gradients are for atoms at rest. Vzz is the tensor's principal value of largest size. A coupling is the size of eQVzz/h, for the isotope's tabulated quadrupole moment Q (Stone, IAEA, INDC(NDS)-0833, 2021).", "The gradient at Ni is less sure than the known error says. In our repeats of gradients over 0.3 × 10²¹ V/m² that passed our other checks, our DFT code's and VASP's sizes differed by over a quarter at 17 of 48 sites of Ni and 12 of 44 of Ir, against 4% of all others.", "The gradients are those of the magnetic state, whose order, uneven filling of the orbitals or slight distortion can give a site a gradient or an asymmetry that the structure's symmetry forbids. Where it makes a site's atoms differ, the largest is given. An NQR line leaves out the hyperfine field of that order, which would split it.", "The remaining notes are on the crystal's structure and ground state.", "r²SCAN puts the magnetic metals Cr, Fe and Co too low in energy beside many of their compounds, so one that has been made can seem unstable, most of all where that element is among its competing phases.", "r²SCAN can give a metal moments that are too large, or that the real one lacks, and can choose the wrong order."], "caution": "Some of these results are doubtful; see the notes after them.", "values": {"sites": {"Fe": {"Vzz_1e21_V_per_m2": -3.96, "asymmetry": 0.08}, "Ni": {"Vzz_1e21_V_per_m2": -0.41, "asymmetry": 0.89, "Vzz_axis": "towards a neighbouring Si", "isotope": "61Ni", "quadrupole_coupling_size_MHz": 1.59, "highest_NQR_line_MHz": 0.896}, "Si": {"Vzz_1e21_V_per_m2": 1.78, "asymmetry": 0.02}}}, "structure": {"cell": {"a": 5.581, "b": 3.563, "c": 6.871}, "sites": [["Fe", "4c", 0.0391, 0.25, 0.1825], ["Ni", "4c", 0.1448, 0.25, 0.5587], ["Si", "4c", 0.2448, 0.25, 0.8759]], "relaxed_in": "r²SCAN", "starting_structure": "a calculated one from the Materials Project"}, "ground_state": {"method": "r²SCAN", "program": "our DFT code", "energy_above_hull_meV_per_atom": 32, "magnetic_order": "antiferromagnetic"}, "notes_on_the_results": {"notes": ["By Löwdin's projections, Ni's d orbitals hold 8.90 electrons, and dxy + dx²−y² − (dxz + dyz)/2 − dz² is +0.01, with z along the axis of Vzz. These counts move charge from anions to cations, so they compare only between sites with like neighbours, and to about 0.03 electron. A positive imbalance makes Vzz more positive, but uneven p orbitals, which aren't counted, often outweigh it.", "At Fe and Si, a coarser mesh of k-points may change the gradient by up to a quarter, or by 0.04 × 10²¹ V/m² where it is small.", "Where the asymmetry is near 1, Vzz's sign and axis say little.", "The remaining notes are on the crystal's structure and ground state.", "Against the structure on which the magnetic orders were first compared, the lowest one's relaxation shifts atoms by up to 0.05 Å."]}, "run_times": {"this_property": ["Our DFT code, r²SCAN single point with electric field gradients, 2 runs (12 atoms, spin-polarised): 47 s (660 k-points) and 77 s (1,386 k-points) on 16 vCPUs (AMD EPYC).", "Our DFT code, r²SCAN single point (12 atoms, 660 k-points, spin-polarised): 67 s on 16 vCPUs (AMD EPYC).", "Together these used 51 vCPU-minutes."]}}